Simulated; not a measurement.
{"reaction": "ReCp(C2H4)(CO)2 → ReCp(CO)2 + C2H4", "what": "Loss of C2H4 from dicarbonyl(cyclopentadienyl)(ethylene)rhenium as a neutral molecule, in the gas", "ligands": {"Cp": "cyclopentadienyl", "C2H4": "ethylene", "CO": "carbonyl"}, "about": "Each species is calculated as one uncharged molecule in vacuum, in its lowest form found, whatever its form in a real solid, liquid or vapour. Molecules are chosen to fill series, and some have never been made.", "series": ["Loss of L from ReCp(CO)2L as a neutral molecule, in the gas"], "method": {"program": "The DFT code, in Gaussian basis sets, with all electrons and scalar relativity (X2C).", "structures": "Shapes, conformers and spins were searched with the learned potential OrbMol-v2. The lowest few of each spin were then relaxed in PBE0-D3(BJ), which also gave the harmonic vibrations. That used x2c-TZVPPall on C and H, and the energies' basis on other atoms.", "energies": "Single points on those structures, each with a search for lower electronic states, in x2c-TZVPPall (quadruple zeta from K on) with added diffuse functions, and with no counterpoise correction. Open shells are unrestricted, and so is a singlet where that lowers it. Each species has the spin that is lowest in ωB97M-V, which is the main method. ωB97M(2) is a double hybrid. Its second-order term can fail badly for a partly filled d shell, above all in the first row.", "CCSD(T)": "On restricted Hartree–Fock orbitals, in x2c-TZVPPall, plus MP2's change on going to x2c-QZVPPall with added diffuse functions. Hf to Hg instead have cc-pwCVTZ-PP and cc-pwCVQZ-PP, with core potentials. The valence is correlated, with any shells just under it, and the rest is frozen. It isn't extrapolated to a complete basis.", "thermal_terms": "An ideal gas at 1 bar, of rigid rotors with PBE0-D3(BJ)'s unscaled harmonic vibrations. The entropy of modes under about 100 cm⁻¹ is damped by Grimme's formula. Only one conformer counts, so entropies and free energies of floppy molecules are rough. All the methods share these terms, and the spin–orbit shift.", "charges_and_bond_orders": "Intrinsic charges and spin populations come from the DFT code's own form of intrinsic atomic orbitals, and bond orders are Wiberg–Mayer indices in similar orbitals.", "spin_orbit_coupling": "Its shift is that of self-consistent two-component PBE0, in a triple-zeta basis with spin–orbit core potentials on heavy atoms. A light degenerate radical has its first-order lowering instead, and a free F, Cl or Br atom has its hydride's shift plus that lowering (an atom's from the DFT code's built-in PBE atom)."}, "check_against_measurements": "This reaction counts as unchecked, as the check had too few cases like it. On 25 measured binding enthalpies of neutral ligands (mostly CO on transition metals, and amines and ethers on group 13), ωB97M-V is off by a mean of 13 kJ/mol (12%), and misses the marks that were set beforehand.", "check_of_the_search": "Of 139 random reactions that were searched again, with 2.5 times the effort and other random starts, 0 of 263 species and 2 of 32 saddles came out over 4 kJ/mol lower. The largest fall in a barrier was 41 kJ/mol (13%). The reaction enthalpies moved by a mean of 0.1 kJ/mol (0.04%). That leaves out 1 whose repeat hadn't ended.", "products_less_reactants": {"enthalpy_at_298_K_kJ_per_mol": {"ωB97M-V": 218.3, "PBE0-D3(BJ)": 226.4, "r²SCAN-D4": 222.1, "ωB97M(2)": 230.8, "CCSD(T)": 216.7}, "agreement": "The 5 values agree on its sign. They span 14 kJ/mol, or 6% of ωB97M-V's.", "its_parts_kJ_per_mol": {"ωB97M-V electronic energy": 230.9, "spin–orbit shift": -4.6, "PBE0-D3(BJ) zero-point energy": -11.1, "heating to 298 K": 3.1}, "PBE0-D3(BJ)_entropy_at_298_K_J_per_mol_K": 169, "ωB97M-V_Gibbs_energy_at_1_bar_kJ_per_mol": {"298 K": 168, "500 K": 133, "700 K": 100}, "D3(BJ)_dispersion's_part_of_PBE0's_value_kJ_per_mol": 17.8}, "the_broken_bond_in_PBE0-D3(BJ)": {"ligand": "C2H4", "binds": "by 2 of its 2 possible donor atoms", "distances_Å": {"Re–C": [2.214, 2.214]}, "sum_of_those_bonds'_orders": 1.08, "ligand's_intrinsic_charge_e": -0.17, "ligand's_Bader_charge_e": -0.22, "electronic_energy_to_part_the_unrelaxed_fragments_kJ_per_mol": 313, "their_relaxation_afterwards_kJ_per_mol": {"the rest": -16, "the ligand": -58}}, "ceilings_on_the_rate": {"method": "A rough ceiling, as no path was searched: the equilibrium constant, times the rate at which the two products would rejoin if every collision of hard spheres 5 Å across did so, and at most kT/h. A barrier to rejoining, a change of spin or the need to line up makes the real rate lower, perhaps by powers of ten. It's the forward rate alone, in the high-pressure limit, so a small molecule at a reactor's pressure can be far slower, and a surface far faster. The rates aren't checked against measurements, and an error of 10 kJ/mol changes one 8-fold at 300 °C. The methods share their entropies, whose error can be tenfold too, and isn't in the spread.", "200 °C": {"log10_of_the_rate_per_s": {"ωB97M-V": -5.4, "PBE0-D3(BJ)": -6.3, "r²SCAN-D4": -5.8, "ωB97M(2)": -6.7, "CCSD(T)": -5.2}, "spread_across_methods_in_powers_of_ten": 1.6, "in_ωB97M-V": {"set_by": "the products' parting", "ΔH_kJ_per_mol": 217, "log10_of_the_prefactor_of_exp(−ΔH/RT)_per_s": 18.6}}, "300 °C": {"log10_of_the_rate_per_s": {"ωB97M-V": -1.2, "PBE0-D3(BJ)": -1.9, "r²SCAN-D4": -1.6, "ωB97M(2)": -2.3, "CCSD(T)": -1.1}, "spread_across_methods_in_powers_of_ten": 1.3, "in_ωB97M-V": {"set_by": "the products' parting", "ΔH_kJ_per_mol": 216, "log10_of_the_prefactor_of_exp(−ΔH/RT)_per_s": 18.4}}, "400 °C": {"log10_of_the_rate_per_s": {"ωB97M-V": 1.7, "PBE0-D3(BJ)": 1.1, "r²SCAN-D4": 1.4, "ωB97M(2)": 0.7, "CCSD(T)": 1.8}, "spread_across_methods_in_powers_of_ten": 1.1, "in_ωB97M-V": {"set_by": "the products' parting", "ΔH_kJ_per_mol": 214, "log10_of_the_prefactor_of_exp(−ΔH/RT)_per_s": 18.3}}}, "species": [{"species": "ReCp(C2H4)(CO)2", "name": "dicarbonyl(cyclopentadienyl)(ethylene)rhenium", "formula": "C9H9O2Re", "spin": "singlet", "spins_tried": ["singlet", "triplet", "quintet"], "starts_relaxed": {"by the learned potential": 46, "by DFT, until clearly higher": 8}, "in_PBE0-D3(BJ)": {"bonds_to_the_centre": [{"ligand": "Cp", "count": 1, "binds": "by 5 of its 5 possible donor atoms", "distances_Å": {"Re–C": [2.289, 2.294, 2.295, 2.303, 2.303]}, "sum_of_those_bonds'_orders": 1.27, "ligand's_intrinsic_charge_e": -0.25}, {"ligand": "C2H4", "count": 1, "binds": "by 2 of its 2 possible donor atoms", "distances_Å": {"Re–C": [2.214, 2.214]}, "sum_of_those_bonds'_orders": 1.08, "ligand's_intrinsic_charge_e": -0.17}, {"ligand": "CO", "count": 2, "distances_Å": {"Re–C": 1.893}, "bond_order": 1.19, "relaxed_force_constant_N_per_m": 406, "ligand's_intrinsic_charge_e": -0.12}], "angles_degrees": {"C–Re–C": [85], "C–Re–C2H4": [94], "C–Re–Cp": [126], "C2H4–Re–Cp": [123]}, "centre's_charge_e": {"intrinsic": 0.67, "Bader": 1.21}, "dipole_moment_D": 4.31, "highest_filled_level_eV": -6.25, "orbital_gap_eV": 5.78, "zero_point_energy_kJ_per_mol": 412.8, "entropy_at_298_K_J_per_mol_K": 449, "strongest_harmonic_infrared_bands_[cm⁻¹,km/mol]": [[610, 46], [827, 44], [1226, 35], [2018, 1098], [2079, 996]], "atoms_Å": "Re 0.000 0.000 0.000; C -0.612 2.064 -0.818; C 0.771 2.096 -0.498; C 0.915 1.911 0.902; C -0.389 1.737 1.447; C -1.326 1.832 0.392; H -1.045 2.198 -1.796; H 1.576 2.250 -1.200; H 1.841 1.909 1.454; H -0.624 1.568 2.486; H -2.396 1.745 0.490; C 0.904 -0.818 -1.848; C 1.852 -0.908 -0.805; H 0.448 -1.718 -2.239; H 0.995 -0.020 -2.578; H 2.653 -0.179 -0.753; H 2.117 -1.877 -0.401; C 0.307 -1.295 1.347; O 0.503 -2.052 2.193; C -1.416 -1.130 -0.552; O -2.299 -1.786 -0.895"}}, {"species": "ReCp(CO)2", "name": "dicarbonyl(cyclopentadienyl)rhenium", "formula": "C7H5O2Re", "spin": "singlet", "spins_tried": ["singlet", "triplet", "quintet"], "electronic_energies_of_other_low_spins_over_this_one_kJ_per_mol": {"triplet": {"ωB97M-V": 24.9, "PBE0-D3(BJ)": 25.3, "r²SCAN-D4": 21.1, "ωB97M(2)": 41.5}}, "starts_relaxed": {"by the learned potential": 58, "by DFT, until clearly higher": 3}, "in_PBE0-D3(BJ)": {"bonds_to_the_centre": [{"ligand": "Cp", "count": 1, "binds": "by 5 of its 5 possible donor atoms", "distances_Å": {"Re–C": [2.175, 2.175, 2.283, 2.284, 2.301]}, "sum_of_those_bonds'_orders": 1.75, "ligand's_intrinsic_charge_e": -0.24}, {"ligand": "CO", "count": 2, "distances_Å": {"Re–C": 1.898}, "bond_order": 1.25, "relaxed_force_constant_N_per_m": 385, "ligand's_intrinsic_charge_e": -0.16}], "angles_degrees": {"C–Re–C": [91], "C–Re–Cp": [124]}, "centre's_charge_e": {"intrinsic": 0.55, "Bader": 1.07}, "dipole_moment_D": 4.25, "highest_filled_level_eV": -6.11, "orbital_gap_eV": 3.31, "zero_point_energy_kJ_per_mol": 267.4, "entropy_at_298_K_J_per_mol_K": 398, "strongest_harmonic_infrared_bands_[cm⁻¹,km/mol]": [[532, 24], [623, 38], [818, 29], [2007, 1352], [2065, 1058]], "atoms_Å": "Re 0.000 0.000 0.000; C 1.461 1.336 -0.900; C 1.381 1.757 0.468; C 1.803 0.665 1.265; C 2.205 -0.408 0.432; C 1.969 -0.001 -0.923; H 1.239 1.939 -1.766; H 1.062 2.723 0.824; H 1.810 0.649 2.345; H 2.612 -1.351 0.756; H 2.194 -0.573 -1.808; C -1.444 0.913 -0.826; O -2.233 1.532 -1.396; C -0.480 -1.622 -0.862; O -0.664 -2.595 -1.454"}}, {"species": "C2H4", "name": "ethylene", "formula": "C2H4", "smiles": "C=C", "spin": "singlet"}], "run_times": ["search over shapes, conformers and spins, with the learned potential OrbMol-v2, 3 runs (6 to 21 atoms): 14 to 241 s each on 4 vCPUs (AMD EPYC).", "PBE0-D3(BJ) relaxations and vibrations, in the DFT code (21 atoms): 1,095 s on 16 vCPUs (AMD EPYC).", "single points in four functionals, with PBE0's charges and bond orders, in the DFT code (21 atoms): 255 s on 16 vCPUs (AMD EPYC).", "PBE0-D3(BJ) relaxations and vibrations, in the DFT code (15 atoms): 1,970 s on 8 vCPUs (AMD EPYC).", "single points in four functionals, with PBE0's charges and bond orders, in the DFT code, 2 runs (15 atoms): 318 to 714 s each on 8 vCPUs (AMD EPYC).", "PBE0-D3(BJ) relaxations and vibrations, in the DFT code (6 atoms): 10 s on 4 vCPUs (AMD EPYC).", "single points in four functionals, with PBE0's charges and bond orders, in the DFT code (6 atoms): 17 s on 4 vCPUs (AMD EPYC).", "PBE0 single points without and with spin–orbit coupling, in the DFT code, 2 runs (15 to 21 atoms): 28 to 29 s each on 8 vCPUs (AMD EPYC).", "CCSD(T) in a triple-zeta basis, and MP2 in a quadruple-zeta one, in the DFT code (21 atoms): 35 s on one H200.", "CCSD(T) in a triple-zeta basis, and MP2 in a quadruple-zeta one, in the DFT code (15 atoms): 425 s on 32 vCPUs (AMD EPYC).", "PBE0 single points without and with spin–orbit coupling, in the DFT code (6 atoms): 3 s on 4 vCPUs (AMD EPYC).", "CCSD(T) in a triple-zeta basis, and MP2 in a quadruple-zeta one, in the DFT code (6 atoms): 5 s on 4 vCPUs (AMD EPYC).", "PBE0-D3(BJ) single points of the two unrelaxed fragments, in the DFT code (15 atoms): 48 s on 8 vCPUs (AMD EPYC)."]}